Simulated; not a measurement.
{"formula": "Ba8In2Sn", "space_group": "C2/m", "property": "magnetic moments under pressure", "method": {"name": "r²SCAN, from cells of slightly less and more volume with the shape and atoms relaxed, at 0 K", "program": "dft", "known_error": "In our tests of r²SCAN on three strongly magnetic metals, the net moment's fall with pressure was within 12% of the measured one in two of them, but three times too small in YFe₂, and in 29 crystals whose d ln m/d ln V was 1 or more, another meta-GGA found no magnetic order in half, and typically differed by a factor of two in the rest."}, "notes": ["The values leave out spin–orbit coupling."], "caution": "The crystal's structure or ground state is in some doubt; see the notes after the results.", "values": {"log_moment_slope_with_log_volume": 1.53, "hydrostatic_bulk_modulus_GPa": 14.0}, "structure": {"cell": {"a": 21.286, "b": 6.047, "c": 8.53, "beta": 109.86}, "sites": [["Ba", "4i", 0.099, 0, 0.4369], ["Ba", "4i", 0.165, 0, 0.9513], ["Ba", "4i", 0.2975, 0, 0.7005], ["Ba", "4i", 0.4735, 0, 0.2137], ["In", "4i", 0.3178, 0, 0.3062], ["Sn", "2a", 0, 0, 0]], "relaxed_in": "r²SCAN", "starting_structure": "a calculated one from the Alexandria database"}, "ground_state": {"method": "r²SCAN", "program": "dft", "energy_above_hull_meV_per_atom": 23, "magnetic_order": "ferromagnetic", "kind_of_order_is_decided_in_this_method": false}, "notes_on_the_results": {"notes": ["With 2% less and more volume (steps of 0.02 in ln V), and the shape and atoms relaxed, in the same magnetic order, the pressure changes by +0.29 and −0.27 GPa, which is a bulk modulus of 14.0 GPa. Each 1% of volume changes a by 0.45%, b by 0.24% and c by 0.18%, and the angles too.", "The integral of the spin density's size, which is 0.26 μB per atom, changes by −2.92% when squeezed and by +3.22% when stretched, so d ln m/d ln V is 1.53. The net moment changes by −0.005 and +0.003 μB per formula unit.", "The remaining notes are on the crystal's structure and ground state.", "DFT often gives a metal weak moments that the real one lacks, so this one's may not be real."]}, "run_times": {"this_property": ["r²SCAN relaxation in a fixed cell, 7 runs (11 atoms, 200 k-points, spin-polarised): from 60 s (2 steps) to 1.9 min (4 steps) on 16 vCPUs (AMD EPYC), summing to 9.9 min."]}}